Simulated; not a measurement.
{"property": "adsorption energy", "adsorbate": "NiCp2", "adsorbate_name": "bis(cyclopentadienyl)nickel", "adsorbate_formula": "C10H10Ni", "surface": "bare RuAl(110)", "series": ["Adsorption of the compounds MCp2 on bare RuAl(110), changing the central atom M", "Adsorption of NiCp2 on bare silicides and aluminides, changing the compound"], "definition": "The energy of the slab with one adsorbate, less those of the relaxed clean slab and the free adsorbate, so that a negative one means binding. It has no zero-point, thermal or spin–orbit term.", "method": "Plane-wave PAW DFT, with a dipole correction and Gaussian smearing of 0.2 eV, extrapolated to none. r²SCAN+rVV10 relaxed the slabs at a cutoff of 570 eV with a shifted 2×2 mesh, and their energies are single points with a Γ-centred 3×3 mesh. rev-vdW-DF2 and vdW-DF2 each relaxed the lowest structure and its references again, with no search of its own (so a looser form may be lower in it) and with the slab scaled to its own lattice, at 510 eV (570 for vdW-DF2). The free adsorbate is in a box, at Γ with 0.01 eV of smearing, relaxed from a conformer that the learned potential OrbMol chose. The DFT code's cutoffs are the middle of a smooth edge, and its single points have its search for lower electronic states. Its runs with the adsorbate are spin-polarised, with a free moment.", "slab": "The slab was cut from the bulk crystal, with 4 atomic layers. The lowest 2 are held at the bulk's places. Its cell has 32 Ru and 32 Al, and one adsorbate on one side, which is 1.00 per nm².", "search": "The learned potential PET-MAD with D3 and another learned potential proposed poses from 240 starts and 48 further moves. DFT took a few steps in 14 trials, and went on to relax 3. The search was for the whole molecule, and didn't look for its reactions, whose products may lie much lower. A further search with PET-MAD, from 80 more starts, let the molecule's ligands slip on its metal, and DFT's trials include its best whole poses. Starts were put in contact, so a barrier may lie between the gas and a structure here.", "known_errors": "Against 16 measured energies of NH₃ and small organic molecules on Cu, Ag, Au and Pt, r²SCAN+rVV10 failed our check. It missed them by 0.22 eV on average (31% of their mean), always binding too strongly, and changes between like cases by 0.22 eV (42%). The other methods' errors in the energies were 11% in rev-vdW-DF2, 34% in vdW-DF2 and 55% in RPBE (4 cases). None of those adsorbates had Ni. Against the RPA on its own structures, on Cu, Ru, Mo and TiN, r²SCAN+rVV10 bound molecules more strongly by 0.42 eV on average (44%, in 38 cases), and atoms and radicals by 0.45 eV (12%, in 17). rev-vdW-DF2 did so by 21% and 13%. In 70 random cases, two searches that were at least as thorough as this one differed by over 0.05 eV in five (by up to 1.2 eV, or about 50%), and in a sixth only one of them found a minimum with the molecule whole. So a lower structure is missed in a few per cent or more. In 25 cases, 1.3 to 2 times the area moved the energy by 0.02 eV on average (1%), and 0.19 at most. On ten metallic faces two more held layers moved CO's and O's energies by 0.06 eV on average (2%), and by 0.13 at most.", "notes": ["A ligand has slipped or loosened, so that 4 of the molecule's 10 Ni–C bonds are still near a normal length.", "Relaxed again without the adsorbate, the slab ended magnetic, and 0.08 eV below its first state in r²SCAN+rVV10, and the energies count from that lower one."], "doubts": ["Some of these results are doubtful; see the notes after them."], "adsorption_energy_eV": {"r²SCAN+rVV10": -3.41, "rev-vdW-DF2": -3.54, "vdW-DF2": -1.88}, "agreement": "The 3 functionals agree on the sign. They span 1.66 eV, or 49% of r²SCAN+rVV10's value.", "in_r²SCAN+rVV10": {"geometry": {"about": "A bond here is a distance within 0.4 Å of the sum of two covalent radii, or 0.3 Å with H.", "binding": "Its Ni is bonded to 2 Al and 2 Ru of the surface; 7 of its C are each bonded to 1 Ru of the surface. Within the adsorbate 6 Ni–C bonds opened.", "bonds_to_the_surface": {"adsorbate Ni (which had bonds to 10 C) to surface Ru": {"ang": [2.57, 2.61], "bond_index_ICOBI": [0.21, 0.23]}, "adsorbate Ni (which had bonds to 10 C) to surface Al": {"ang": [2.33, 2.42], "bond_index_ICOBI": [0.33, 0.26]}, "adsorbate C (which had bonds to 2 C, 1 H and 1 Ni) to surface Ru": {"ang": [2.2, 2.23, 2.27, 2.28, 2.32, 2.4, 2.44], "bond_index_ICOBI": [0.41, 0.38, 0.39, 0.38, 0.29, 0.26, 0.22]}}, "height_of_its_lowest_Ni_over_the_outermost_Al_and_Ru_ang": 1.69, "its_most_changed_bonds_free_and_adsorbed_ang": {"Ni–C": [[2.168, 3.782], [2.168, 3.43], [2.168, 3.245], [2.168, 3.148]], "C–C": [[1.421, 1.499], [1.421, 1.473], [1.421, 1.47], [1.421, 1.465]], "C–H": [[1.079, 1.096], [1.079, 1.089], [1.079, 1.088], [1.079, 1.085]]}, "largest_move_in_the_slab_but_for_H_ang": {"Ru": 0.19}, "shortest_distance_to_its_periodic_images_ang": 1.9}, "parts_of_the_energy_eV": {"straining_the_slab": 0.48, "straining_the_adsorbate": 5.06, "between_its_periodic_images_without_the_slab": 0.05, "joining_the_two_in_those_shapes": -9.0}, "rVV10's_term_within_the_whole_eV": -1.01, "bader_charges_e": {"net_on_the_adsorbate's_atoms": -1.6, "at_its_closest_bonds_before_and_after": {"adsorbate Ni (which had bonds to 10 C)": [0.83, -0.24], "surface Al": [1.72, 1.97], "adsorbate C (which had bonds to 2 C, 1 H and 1 Ni)": [-0.12, -0.23], "surface Ru": [-1.83, -1.41]}}, "dipole_of_the_free_adsorbate_debye": 0.0, "work_function_clean_and_covered_eV": [4.83, 3.78], "d_band_centre_of_the_clean_site_from_the_fermi_level_eV": {"Ru": -0.92}, "moments_muB": {"free_adsorbate": 2.0, "clean_slab": -0.1, "slab_with_the_adsorbate": 0.88, "of_which_on_the_adsorbate_by_hirshfeld": 0.02, "largest_on_an_atom_of_the_slab": {"Ru": -0.33}}, "other_relaxed_structures": [{"binding": "Its Ni is bonded to 1 Al and 2 Ru of the surface; 3 of its C are each bonded to 1 Ru of the surface; 3 of its C are each bonded to 1 Al and 2 Ru of the surface; 2 of its H are each bonded to 1 Ru of the surface. Within the adsorbate 6 Ni–C bonds opened.", "closest_bonds": ["adsorbate Ni (which had bonds to 10 C) to surface Ru, 2.48 Å", "adsorbate Ni (which had bonds to 10 C) to surface Ru, 2.49 Å"], "moment_muB": 1.86, "energy_from_the_same_zero_eV": -3.17}, {"binding": "Its Ni is bonded to 2 Al and 2 Ru of the surface; 7 of its C are each bonded to 1 Ru of the surface; 1 of its C is bonded to 1 Al of the surface. Within the adsorbate 6 Ni–C bonds opened and 1 Ni–H bond formed.", "closest_bonds": ["adsorbate Ni (which had bonds to 10 C) to surface Ru, 2.53 Å", "adsorbate Ni (which had bonds to 10 C) to surface Al, 2.32 Å"], "moment_muB": 2.26, "energy_from_the_same_zero_eV": -3.14}], "structure": {"about": "In Å, from the slab's nearest atom, with z along the outward normal.", "cell_ang": [[11.907, 0.0, 0.0], [-5.954, 8.42, 0.0], [0.0, 0.0, 27.0]], "adsorbate": ["Ni 2.98 2.13 1.53", "C 3.90 3.09 3.12", "C 5.28 3.20 2.89", "C 5.55 4.33 2.08", "C 4.26 4.99 1.80", "C 3.21 4.14 2.38", "H 3.48 2.51 3.93", "H 6.04 2.54 3.29", "H 6.49 4.87 2.21", "H 4.18 6.07 1.98", "H 2.27 4.56 2.71", "C 0.73 -0.90 1.87", "C 0.41 0.47 2.19", "C 1.64 1.12 2.65", "C 2.75 0.23 2.42", "C 2.23 -1.01 1.86", "H 0.14 -1.70 2.29", "H -0.53 0.75 2.63", "H 1.57 1.84 3.46", "H 3.67 0.22 3.00", "H 2.68 -1.95 2.18"], "nearest_atoms_of_the_slab": ["Ru 0.00 0.00 0.00", "Ru 6.12 4.16 -0.06", "Al 4.52 6.28 -0.24", "Ru 3.08 0.01 0.02", "Ru 3.05 4.18 -0.01", "Al 1.47 2.11 -0.25", "Al 4.61 2.07 -0.25", "Al 1.57 -2.06 -0.23", "Al 4.52 -2.12 -0.19", "Al -1.40 2.15 -0.17", "Ru 3.00 -4.25 -0.20", "Al 1.60 6.32 -0.19", "Ru 3.08 8.44 -0.21", "Ru 0.07 4.26 -0.17", "Al 7.52 2.04 -0.19", "Ru 3.05 2.09 -2.25"]}}, "as_the_other_functionals_relaxed_it": {"rev-vdW-DF2": {"lattice_longer_by_percent": 0.5, "bond_from_its_Ni_to_Al_ang": 2.33}, "vdW-DF2": {"lattice_longer_by_percent": 2.7, "binding": "Its Ni is bonded to 2 Al and 2 Ru of the surface; 4 of its C are each bonded to 1 Ru of the surface. Within the adsorbate 6 Ni–C bonds opened.", "bond_from_its_Ni_to_Al_ang": 2.43}}, "orbital_levels_from_the_vacuum_eV": {"about": "An empty level within 1.2 eV of the vacuum is left out.", "r²SCAN+rVV10": {"free_adsorbate": {"highest_filled": -4.05, "lowest_empty": -2.15}}}, "notes_on_the_results": {"doubts": ["It counts as whole, but has 6 Ni–C bonds stretched by over 18%, and so has gone part of the way to a reaction."]}, "runs_below": "They are those on the slab with its adsorbate, and any that ran out of memory. The references' had like inputs, and are left out with their warnings. The first steps were stopped after six on purpose, which the DFT code can call a failure.", "run_times": ["relaxations with a learned potential, and not DFT (85 atoms): 36 s on one shared H100.", "search for poses with the learned potential PET-MAD-S 1.6.0 and D3, 2 runs (85 atoms): 690 to 813 s each on 16 vCPUs (AMD EPYC).", "r²SCAN+rVV10 first steps from several poses in the DFT code, 4 runs (85 atoms): 805 to 2,523 s each on 8 vCPUs (AMD EPYC, Intel Xeon).", "r²SCAN+rVV10 relaxation, 4 runs (85 atoms): 601 to 1,550 s each on 8 vCPUs (AMD EPYC, Intel Xeon).", "r²SCAN+rVV10 single point, 3 runs (85 atoms): 483 to 6,330 s each on 16 vCPUs (AMD EPYC, Intel Xeon).", "rev-vdW-DF2 relaxation (85 atoms): 609 s on 8 vCPUs (Intel Xeon).", "rev-vdW-DF2 single point (85 atoms): 86 s on 8 vCPUs (Intel Xeon).", "vdW-DF2 relaxation (85 atoms): 1,619 s on 8 vCPUs (Intel Xeon).", "vdW-DF2 single point (85 atoms): 89 s on 8 vCPUs (Intel Xeon)."]}